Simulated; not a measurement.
{"formula": "Sm7Rh3", "space_group": "P6_3mc", "property": "electric field gradients and quadrupole couplings", "method": {"name": "r²SCAN", "program": "our DFT code", "known_error": "These runs use our DFT code's usual PAW data, as the ground state did."}, "notes": ["The gradients are for atoms at rest. Vzz is the tensor's principal value of largest size. A site's number counts its element's sites in the structure's order.", "The gradients are those of the magnetic state, whose order, uneven filling of the orbitals or slight distortion can give a site a gradient or an asymmetry that the structure's symmetry forbids. Where it makes a site's atoms differ, the largest is given.", "In our tests on five metals of lanthanides with 4f in the core, each relaxed in both codes, our DFT code's and VASP's gradients at atoms other than the lanthanide and Pt differed by up to a quarter, and small ones and their asymmetries by more.", "The remaining notes are on the crystal's structure and ground state.", "Sm is calculated as trivalent, with its 4f electrons held in the core, so their moment and levels are left out. Its PAW file is pslibrary's, regenerated with an added f projector that was set by agreement with VASP."], "caution": "Some of these results are doubtful; see the notes after them.", "values": {"sites": {"Sm1": {"Vzz_1e21_V_per_m2": null}, "Sm2": {"Vzz_1e21_V_per_m2": null}, "Sm3": {"Vzz_1e21_V_per_m2": null}, "Rh": {"Vzz_1e21_V_per_m2": 8.54, "asymmetry": 0.19, "Vzz_axis": "at 51° to its shortest bond (to Sm)"}}}, "structure": {"cell": {"a": 9.952, "c": 6.308}, "sites": [["Sm", "2b", "1/3", "2/3", 0], ["Sm", "6c", 0.1244, 0.8756, 0.2149], ["Sm", "6c", 0.4597, 0.5403, 0.5271], ["Rh", "6c", 0.1892, 0.8108, 0.7798]], "relaxed_in": "r²SCAN", "starting_structure": "a calculated one from the Materials Project"}, "ground_state": {"method": "r²SCAN", "program": "our DFT code", "energy_above_hull_meV_per_atom": 3, "magnetic_order_without_4f_moments": "ferromagnetic", "kind_of_order_is_decided_in_this_method": false}, "notes_on_the_results": {"notes": ["In 10²¹ V/m², Vzz comes out as −3.68 (asymmetry 0.00) at Sm1, +9.3 (asymmetry 0.32) at Sm2 and +9.16 (asymmetry 0.88) at Sm3. That isn't given as a value, since the 4f electrons are frozen as a round shell, which leaves out their own gradient.", "By Löwdin's projections in our DFT code, Rh's d orbitals hold 8.47 electrons, and dxy + dx²−y² − (dxz + dyz)/2 − dz² is +0.02, with z along the axis of Vzz. These counts move charge from anions to cations, so they compare only between sites with like neighbours, and to about 0.03 electron. A positive imbalance makes Vzz more positive, but uneven p orbitals, which aren't counted, often outweigh it.", "Where the asymmetry is near 1, Vzz's sign and axis say little.", "The remaining notes are on the crystal's structure and ground state.", "The magnetic order is undecided, since a rougher run with opposed spins, which are slight within the atomic spheres, ended near or below parallel spins and wasn't followed up. DFT often gives a metal weak moments, outside its 4f shells, that the real one lacks, so this one's may not be real. In the real crystal, ordered 4f spins can induce such weak moments, and set their order."]}, "run_times": {"this_property": ["Our DFT code, r²SCAN single point with electric field gradients (20 atoms, 490 k-points, spin-polarised): 7.6 min on 16 vCPUs (Intel Xeon).", "Our DFT code, r²SCAN single point with electric field gradients on a coarser k-mesh as a check (20 atoms, 200 k-points, spin-polarised): 15 min on 4 vCPUs (Intel Xeon).", "Our DFT code, r²SCAN single point, 2 runs (20 atoms, 200 k-points, spin-polarised): 99 s to 2.3 min each on 16 vCPUs (AMD EPYC).", "Together these used 4.1 vCPU-hours."]}}